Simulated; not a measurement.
{"material": "amorphous Zn₆₅In₂₅Sn₁₀ oxide", "family": "amorphous oxide semiconductors", "design": {"base": "Zn", "second": "In", "second_percent": 25, "third": "Sn", "third_percent": 10, "fourth": null, "fourth_percent": 0}, "nominal_atomic_percent": {"In": 11.24, "O": 55.06, "Sn": 4.49, "Zn": 29.21}, "method": "One cell of this glass, which learned potentials quenched from the melt and DFT then relaxed. One cell's values scatter about the glass's. Springs kept the hot anions from pairing. So fast a quench leaves more disorder than a real glass has, and the composition may really crystallise or unmix. VASP then calculated the cells in r²SCAN+rVV10 at one k-point, without spin. A cell counts as relaxed if no force is over 0.15 eV/Å. A learned potential proposes how the ions follow a strain or a field, and directions in which it slides are pinned. That can leave one cell's modulus a fifth too high. The moduli are Voigt's averages, an upper bound. Neighbours are counted within 1.32 times the cation's usual distance to its three nearest anions, and their means are over the cations. The mean bond length averages each kind of bond's median. The formation energy is from the elements' crystals and molecules, whose runs had their own cutoff and k-meshes, with no correction. The electrons' responses are plain r²SCAN's. The spectrum is of independent electrons on a finer mesh, with the empty bands raised by HSE06's shift. Tauc's line is fitted where α is 30,000 to 200,000 per cm, and no gap is given where it ends well below the cells' lowest transitions. The index is at 633 nm, from ε∞ in a finite field, with that spectrum's dispersion.", "check_against_measurements": {"summary": "Against measurements on dense films and bulk glasses of oxides and oxynitrides, this method's mean error, and its root-mean-square error in a change, were: density 1% low and 5% (45 cases); Young's modulus 18% low and 21% (29 cases); index 1% high and 3% (34 cases); dielectric constant κ 3% low and 37% (76 cases); Tauc gap 13% low and 23% (31 cases, and 1 with no value). Over amorphous materials of all sorts, they were 1% high and 2% for 50 bond lengths, and 1% high and 13% for 53 coordination numbers. No formation energy or thermal conductivity was compared.", "properties": {"density": {"bar": "met", "least_change_taken_as_resolved": "12%"}, "Young's modulus": {"bar": "missed, with an error in a change of 21% (23% among films), against a bar of 11% and 64% for predicting no change", "least_change_taken_as_resolved": "26%"}, "refractive index": {"bar": "missed, with an error in a change of 4.1% among films, against a bar of 3.5% and 19% for predicting no change", "least_change_taken_as_resolved": "7%"}, "dielectric constant κ": {"bar": "missed, with an error in a change of 37% (45% among films), against a bar of 15% and 90% for predicting no change", "least_change_taken_as_resolved": "57%"}, "mean bond length": {"bar": "missed, with an error in a change of 2.7% among films, against a bar of 2% and 22% for predicting no change", "least_change_taken_as_resolved": "4%"}, "mean coordination number": {"bar": "missed, with an error in a change of 13% (15% among films), against a bar of 10% and 69% for predicting no change", "least_change_taken_as_resolved": "17%"}}}, "atoms_in_the_cell": {"In": 10, "O": 53, "Sn": 5, "Zn": 28}, "density_g_per_cm3": 6.263, "youngs_modulus_gpa": 113.029, "mean_coordination": 4.837, "mean_bond_length_angstrom": 2.057, "formation_energy_ev_per_atom": -1.672, "bulk_modulus_gpa": 115.39, "shear_modulus_gpa": 42.278, "failures": [], "structure_from_the_learned_potential": {"cubic_cell_side_angstrom": 10.534, "positions_angstrom": {"In": [[4.596, 5.147, 4.731], [1.517, 7.348, 1.7], [0.462, 3.465, 8.955], [6.47, 3.346, 2.04], [3.09, 4.223, 0.006], [0.146, 9.325, 7.456], [5.432, 10.057, 8.28], [1.826, 10.273, 2.777], [0.351, 1.803, 5.597], [7.969, 2.626, 4.634]], "O": [[7.271, 3.359, 8.512], [5.572, 10.45, 1.211], [5.514, 4.947, 2.862], [4.491, 8.36, 9.367], [4.029, 3.263, 8.352], [9.646, 0.455, 6.776], [4.943, 5.312, 10.102], [4.316, 0.852, 6.904], [6.848, 6.271, 8.179], [10.441, 3.818, 1.101], [2.847, 5.728, 1.456], [7.859, 4.678, 0.645], [9.241, 3.149, 6.355], [2.007, 2.31, 10.05], [7.136, 0.499, 8.975], [9.56, 1.47, 3.902], [5.14, 9.752, 4.433], [3.519, 8.669, 6.515], [7.052, 1.304, 6.156], [1.53, 0.027, 8.472], [9.68, 5.108, 8.475], [8.375, 6.872, 2.846], [9.651, 1.912, 9.331], [1.852, 5.004, 9.048], [1.224, 5.352, 6.193], [3.129, 8.69, 2.245], [8.757, 6.588, 5.699], [1.513, 2.619, 7.223], [1.209, 9.032, 0.188], [6.062, 2.083, 3.769], [10.289, 6.683, 0.514], [3.384, 1.189, 2.527], [5.783, 6.906, 4.705], [9.365, 8.235, 8.642], [6.604, 8.909, 6.937], [8.466, 9.504, 1.102], [0.246, 8.845, 2.883], [8.344, 4.226, 3.291], [1.958, 0.579, 4.776], [7.785, 1.838, 1.439], [3.941, 0.362, 9.553], [6.487, 4.155, 5.45], [2.947, 6.527, 4.41], [3.724, 3.378, 5.378], [0.409, 0.84, 1.643], [5.637, 7.693, 1.876], [1.537, 7.701, 8.135], [0.274, 6.164, 3.227], [8.25, 9.25, 4.029], [3.99, 6.029, 6.961], [4.857, 2.968, 0.653], [0.587, 8.278, 5.651], [1.178, 3.228, 4.02]], "Sn": [[2.93, 1.562, 8.275], [2.24, 7.138, 6.292], [8.295, 1.658, 7.769], [9.386, 5.379, 1.874], [9.723, 7.755, 4.237]], "Zn": [[3.529, 10.266, 5.487], [0.449, 6.456, 9.156], [4.537, 8.012, 3.536], [4.859, 6.559, 8.698], [9.821, 5.088, 6.487], [8.883, 2.851, 0.326], [2.905, 2.325, 3.989], [8.039, 7.621, 7.384], [5.614, 3.474, 9.464], [7.304, 5.759, 4.162], [4.853, 6.002, 1.399], [4.096, 1.222, 0.715], [0.846, 0.587, 10.327], [5.203, 7.749, 6.277], [1.538, 5.085, 4.201], [9.327, 10.475, 2.637], [7.987, 5.284, 9.414], [7.27, 0.329, 0.351], [2.58, 8.963, 9.272], [7.34, 8.414, 2.262], [6.993, 9.987, 5.307], [2.803, 4.333, 7.178], [5.299, 0.5, 3.019], [0.122, 2.545, 2.547], [6.849, 4.699, 7.132], [5.311, 2.267, 5.769], [4.584, 8.847, 0.745], [9.762, 8.587, 0.03]]}}, "structure_relaxed_by_dft": {"cubic_cell_side_angstrom": 10.543, "positions_angstrom": {"In": [[4.602, 5.154, 4.75], [1.512, 7.352, 1.708], [0.461, 3.472, 8.968], [6.465, 3.351, 2.046], [3.094, 4.231, 0.003], [0.153, 9.335, 7.463], [5.444, 10.073, 8.293], [1.827, 10.278, 2.785], [0.353, 1.811, 5.599], [7.971, 2.631, 4.638]], "O": [[7.275, 3.364, 8.507], [5.581, 10.449, 1.214], [5.496, 4.94, 2.87], [4.5, 8.371, 9.371], [4.041, 3.259, 8.346], [9.666, 0.462, 6.794], [4.942, 5.312, 10.106], [4.324, 0.846, 6.907], [6.854, 6.279, 8.191], [10.444, 3.825, 1.093], [2.843, 5.745, 1.441], [7.852, 4.681, 0.654], [9.254, 3.154, 6.359], [2.012, 2.318, 10.06], [7.148, 0.504, 8.982], [9.571, 1.483, 3.908], [5.142, 9.745, 4.438], [3.517, 8.675, 6.514], [7.066, 1.304, 6.167], [1.545, 0.022, 8.482], [9.688, 5.113, 8.492], [8.382, 6.888, 2.844], [9.659, 1.917, 9.343], [1.857, 5.009, 9.055], [1.224, 5.358, 6.195], [3.128, 8.695, 2.244], [8.762, 6.594, 5.703], [1.508, 2.62, 7.234], [1.217, 9.024, 0.182], [6.063, 2.079, 3.776], [10.289, 6.689, 0.518], [3.393, 1.172, 2.535], [5.791, 6.908, 4.71], [9.372, 8.252, 8.649], [6.612, 8.923, 6.954], [8.477, 9.517, 1.106], [0.255, 8.848, 2.886], [8.347, 4.237, 3.301], [1.949, 0.576, 4.782], [7.781, 1.842, 1.454], [3.96, 0.376, 9.559], [6.484, 4.152, 5.456], [2.952, 6.535, 4.406], [3.723, 3.384, 5.381], [0.417, 0.835, 1.648], [5.642, 7.696, 1.874], [1.532, 7.707, 8.132], [0.273, 6.165, 3.231], [8.26, 9.266, 4.037], [3.993, 6.033, 6.96], [4.858, 2.972, 0.654], [0.579, 8.277, 5.655], [1.192, 3.221, 4.015]], "Sn": [[2.935, 1.563, 8.28], [2.24, 7.141, 6.294], [8.309, 1.669, 7.776], [9.388, 5.384, 1.878], [9.73, 7.762, 4.235]], "Zn": [[3.528, 10.275, 5.485], [0.452, 6.467, 9.172], [4.531, 8.008, 3.535], [4.859, 6.563, 8.702], [9.832, 5.098, 6.5], [8.88, 2.849, 0.325], [2.925, 2.318, 3.993], [8.048, 7.629, 7.389], [5.624, 3.474, 9.469], [7.315, 5.775, 4.168], [4.866, 6.004, 1.399], [4.104, 1.221, 0.722], [0.863, 0.586, 10.34], [5.216, 7.772, 6.275], [1.54, 5.08, 4.2], [9.331, 10.497, 2.642], [7.99, 5.297, 9.432], [7.279, 0.333, 0.351], [2.588, 8.961, 9.273], [7.337, 8.435, 2.275], [6.997, 10.002, 5.315], [2.803, 4.331, 7.177], [5.318, 0.488, 3.023], [0.13, 2.549, 2.537], [6.855, 4.715, 7.134], [5.315, 2.267, 5.79], [4.578, 8.854, 0.75], [9.767, 8.593, 0.033]]}}, "run_times": ["melt and quench on the learned potential PET-MAD-S 1.6 (with VASP's single points, to correct its pressure), 6 runs (96 to 102 atoms): 1,968 to 5,113 s each on 16 vCPUs (AMD EPYC, Intel Xeon).", "r²SCAN+rVV10 relaxation in VASP, 6 runs (96 to 102 atoms): 645 to 1,694 s each on 16 vCPUs (AMD EPYC, Intel Xeon).", "r²SCAN response to a field in VASP, 4 runs (96 to 102 atoms): 2,300 to 4,524 s each on 16 vCPUs (AMD EPYC).", "r²SCAN+rVV10 force constants in VASP, 4 runs (96 to 102 atoms): 1,580 to 1,946 s each on 16 vCPUs (AMD EPYC, Intel Xeon).", "r²SCAN+rVV10 elastic constants in VASP, 6 runs (96 to 102 atoms): 2,566 to 3,975 s each on 16 vCPUs (AMD EPYC).", "HSE06 levels in VASP, 4 runs (96 to 102 atoms): 251 to 394 s each on 16 vCPUs (AMD EPYC).", "r²SCAN optical spectrum in VASP, 4 runs (96 to 102 atoms): 1,629 to 2,119 s each on 16 vCPUs (AMD EPYC).", "r²SCAN response to a field in VASP (again, by damped steps, as the Born charges had missed their sum rule) (100 atoms): 5,620 s on 16 vCPUs (AMD EPYC)."]}